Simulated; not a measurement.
{"formula": "Mg2MnHfO6", "space_group": "R3", "property": "phonon spectrum", "method": {"name": "harmonic phonons by finite displacements in r²SCAN+U", "program": "The DFT code for the forces and phonopy 4.13 for the interpolation, with our own scripts for the force constants and sums", "known_error": "In our tests of r²SCAN on magnetic insulators, mostly with a U, the highest optical frequency at Γ, without any longitudinal shift, was typically 1% from the measured one and at worst 35% (17 crystals), and the entropy, which lacks the spins' part, up to 22% too low (4)."}, "notes": ["The force constants are from frozen waves at 4 distinct wavevectors, on a superlattice that is at least 10 Å across.", "The LO–TO splitting is from Born charges and ε∞ found by perturbation theory with PBEsol+U, on the crystal as relaxed in PBEsol+U, with a U of 3.9 eV on Mn, so the longitudinal modes and the highest frequency are less sure than the rest.", "The optical frequencies at Γ are without the shift of the longitudinal modes.", "The sums over the modes are given whether or not the crystal survives to each temperature, and leave out anharmonicity, thermal expansion and the spins' part.", "An instability between the calculated wavevectors could be missed, as could a weak one to a uniform strain.", "The Debye temperature is that of a Debye spectrum with the same mean frequency, and can lie far from the usual one, which rests on the sound waves.", "The dispersion's lines are in the reciprocal axes of the conventional cell, and run from Γ up to the wave that doubles the primitive cell. A point with * is interpolated, which is least sure for the lowest branches, and can make a real mode imaginary. At ζ = 0 the longitudinal modes have their shift for that direction.", "Wavevectors q are in the reciprocal axes of the conventional cell.", "The values leave out spin–orbit coupling.", "The remaining notes are on the crystal's structure and ground state.", "In our tests on oxides, the gap in r²SCAN with a U missed measured ones by 0.5 eV on average, and was about as often too wide as too narrow.", "r²SCAN+U can choose the wrong magnetic order, or give one to a crystal that really has none."], "values": {"has_imaginary_modes": false, "highest_frequency_cm-1": 774, "optical_frequencies_at_gamma_cm-1": [187, 204, 204, 278, 278, 283, 307, 307, 307, 343, 343, 396, 401, 401, 430, 448, 448, 456, 478, 478, 520, 536, 563, 563, 613, 613, 752], "highest_longitudinal_frequency_at_gamma_cm-1": 759, "frequencies_at_zone_boundary_cm-1": {"q = (0, 1/2, 1)": [107, 111, 135, 190, 202, 254, 261, 276, 278, 290, 305, 322, 333, 343, 356, 384, 414, 425, 443, 459, 484, 496, 511, 527, 535, 553, 579, 620, 728, 742], "q = (1/2, 0, 1/2)": [108, 119, 130, 181, 197, 245, 257, 279, 291, 303, 313, 325, 338, 349, 373, 400, 404, 417, 432, 464, 479, 498, 510, 522, 553, 569, 604, 615, 722, 767], "q = (0, 0, 3/2)": [119, 119, 140, 184, 184, 240, 265, 265, 280, 309, 341, 341, 352, 352, 389, 396, 399, 399, 456, 456, 482, 482, 519, 536, 560, 560, 608, 608, 717, 774]}, "dispersion_cm-1": {"(ζ, 0, 0)": {"ζ = 0": [0, 0, 0, 187, 204, 230, 278, 282, 283, 307, 307, 313, 343, 346, 396, 401, 402, 430, 448, 456, 471, 478, 520, 536, 547, 563, 599, 613, 723, 752], "ζ = 3/4*": [101, 116, 132, 197, 208, 224, 260, 276, 283, 306, 312, 325, 340, 365, 377, 383, 406, 420, 450, 467, 474, 493, 510, 529, 542, 577, 593, 611, 722, 762], "ζ = 3/2": [107, 111, 135, 190, 202, 254, 261, 276, 278, 290, 305, 322, 333, 343, 356, 384, 414, 425, 443, 459, 484, 496, 511, 527, 535, 553, 579, 620, 728, 742]}, "(ζ, ζ, 0)": {"ζ = 0": [0, 0, 0, 187, 204, 230, 278, 282, 283, 307, 307, 313, 343, 346, 396, 401, 402, 430, 448, 456, 471, 478, 520, 536, 547, 563, 599, 613, 723, 752], "ζ = 1/3*": [105, 122, 127, 189, 210, 229, 258, 267, 287, 294, 318, 331, 349, 362, 364, 378, 401, 421, 438, 464, 478, 489, 513, 521, 546, 553, 596, 615, 728, 755], "ζ = 1/2": [107, 111, 135, 190, 202, 254, 261, 276, 278, 290, 305, 322, 333, 343, 356, 384, 414, 425, 443, 459, 484, 496, 511, 527, 535, 553, 579, 620, 728, 742]}, "(0, 0, ζ)": {"ζ = 0": [0, 0, 0, 197, 204, 204, 278, 278, 306, 307, 307, 343, 343, 346, 401, 401, 402, 430, 448, 448, 477, 478, 478, 535, 563, 563, 613, 613, 706, 759], "ζ = 3/4*": [78, 80, 119, 194, 201, 203, 258, 279, 296, 323, 325, 329, 340, 359, 394, 394, 404, 412, 442, 462, 476, 481, 500, 537, 554, 569, 605, 619, 711, 767], "ζ = 3/2": [119, 119, 140, 184, 184, 240, 265, 265, 280, 309, 341, 341, 352, 352, 389, 396, 399, 399, 456, 456, 482, 482, 519, 536, 560, 560, 608, 608, 717, 774]}}, "density_of_states": {"bin_width_cm-1": 40, "percent_of_modes": [0, 1, 5, 4, 4, 5, 7, 10, 9, 7, 8, 8, 8, 7, 5, 4, 0, 0, 5, 1]}, "mean_frequency_cm-1": 390, "mean_frequency_by_element_cm-1": {"Mg": 330, "Mn": 342, "Hf": 159, "O": 457}, "debye_temperature_of_the_mean_frequency_K": 749, "widest_gap_cm-1": 86, "branch_groups": [{"branches": 3, "range_cm-1": [0, 140], "kinetic_energy_percent": {"Hf": 77, "O": 11}}, {"branches": 25, "range_cm-1": [181, 620], "kinetic_energy_percent": {"O": 63, "Mg": 23, "Mn": 11}}, {"branches": 1, "range_cm-1": [706, 731], "kinetic_energy_percent": {"O": 92}}, {"branches": 1, "range_cm-1": [742, 774], "kinetic_energy_percent": {"O": 94}}], "zero_point_energy_meV_per_atom": 72.6, "vibrational_free_energy_meV_per_atom": {"50 K": 73, "100 K": 72, "200 K": 66, "298 K": 53, "600 K": -22, "1000 K": -175}, "vibrational_entropy_J_per_K_mol_atoms": {"50 K": 0.6, "100 K": 2.7, "200 K": 9.3, "298 K": 15.8, "600 K": 30.5, "1000 K": 42.6}, "isochoric_heat_capacity_J_per_K_mol_atoms": {"50 K": 1.5, "100 K": 5.6, "200 K": 13.8, "298 K": 18.4, "600 K": 22.9, "1000 K": 24.2}, "isochoric_specific_heat_at_298_K_J_per_g_K": 0.487, "mean_on_site_force_constant_N_per_m": {"Mg": 171, "Mn": 439, "Hf": 381, "O": 219}, "rms_displacement_along_one_axis_at_298_K_Å": {"Mg": 0.07, "Mn": 0.051, "Hf": 0.055, "O": 0.068}, "rms_displacement_along_one_axis_at_0_K_Å": {"Mg": 0.049, "Mn": 0.033, "Hf": 0.027, "O": 0.052}, "rms_displacement_by_axis_at_298_K_Å": {"Mg": {"c": 0.074, "perpendicular to c": 0.067}, "Mn": {"c": 0.052, "perpendicular to c": 0.05}, "Hf": {"c": 0.055, "perpendicular to c": 0.055}, "O": {"c": 0.071, "perpendicular to c": 0.067}}}, "structure": {"cell": {"a": 5.121, "c": 13.762}, "sites": [["Mg", "3a", 0, 0, 0], ["Mg", "3a", 0, 0, 0.4936], ["Mn", "3a", 0, 0, 0.7015], ["Hf", "3a", 0, 0, 0.2088], ["O", "9b", 0.0386, 0.337, 0.7715], ["O", "9b", 0.0479, 0.6784, 0.2772]], "relaxed_in": "r²SCAN+U (U = 1.7 eV on Mn)", "starting_structure": "a calculated one from the Alexandria database"}, "ground_state": {"method": "r²SCAN+U", "program": "dft", "energy_above_hull_meV_per_atom": 83, "magnetic_order": "ferromagnetic"}, "notes_on_the_results": {"notes": ["The zone's boundary is listed only where a wave doubles the cell. The softest mode there has 82% of its kinetic energy on Hf. Hf moves furthest.", "The forces are those of its calculated ferromagnetic order at 0 K."]}, "run_times": {"this_property": ["r²SCAN+U single point (10 atoms, 6×6×6 k-mesh, spin-polarised): 46 s on 4 vCPUs (Intel Xeon).", "r²SCAN+U single point, 92 runs (spin-polarised): from 10 s (10 atoms, 6×6×6 k-mesh) to 61 s (20 atoms, 108 k-points) on 16 vCPUs, summing to 50 min.", "PBEsol+U single point, 2 runs (10 atoms, spin-polarised): 12 s (98 k-points) and 30 s (432 k-points) on 4 vCPUs (Intel Xeon).", "PBEsol+U relaxation (10 atoms, 98 k-points, spin-polarised, 6 steps): 21 s on 4 vCPUs (Intel Xeon).", "PBEsol+U single point with band energies (10 atoms, 432 k-points, bands at 92 k-points, spin-polarised): 12 s on 16 vCPUs (Intel Xeon).", "PBEsol+U single point with band energies, 3 runs (10 atoms, 432 k-points, spin-polarised): from 29 s (bands at 7 k-points) to 31 s (bands at 19 k-points) on 4 vCPUs (Intel Xeon), summing to 90 s.", "PBEsol+U DFPT permittivity and Born charges with their ground state (10 atoms, 162 k-points, further k-points of its own for the field's response, spin-polarised): 41 s on 16 vCPUs (Intel Xeon).", "phonopy, phonon spectrum and thermal properties from given force constants (10 atoms): 4 s on 4 vCPUs (AMD EPYC).", "phonopy, phonon density of states from given force constants (10 atoms): 2 s on 4 vCPUs (AMD EPYC).", "phonopy, phonon dispersion from given force constants (10 atoms): 1 s on 4 vCPUs (AMD EPYC).", "Together these used 14 vCPU-hours."]}}